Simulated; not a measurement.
{"formula": "Y2VO5", "space_group": "C2/c", "property": "effective masses", "method": {"name": "r²SCAN+U without spin–orbit coupling or phonons, as the bare bands' conductivity masses, averaged over each edge's carriers at 300 K", "program": "The DFT code and BoltzTraP2 26.3.1"}, "notes": ["A carrier's mass is the harmonic mean over directions.", "The distance to the next band is the least at one k-point, among the states within 0.1 eV of the edge.", "A density-of-states mass is that of one band with both spins which would hold as many carriers.", "The moments are held in their order, which a real crystal may have lost at 300 K. Another order, even of nearly the same energy, can halve or double a heavy mass.", "Values are capped at 50 mₑ. A heavier mass is only rough, and the interpolation's noise can make it far too light.", "These masses can depend strongly on the U, and with the same U two codes differed by a quarter in one of our tests. Real carriers in such a crystal may hop as small polarons, which are left out.", "Coordinates of k are in the reciprocal axes of the conventional cell.", "The remaining notes are on the crystal's structure and ground state.", "A crystal with this formula and space group has been made, but this one began from another, predicted structure, and needn't have the same arrangement of atoms.", "r²SCAN+U can choose the wrong magnetic order, or give one to a crystal that really has none.", "A U can give moments to a compound with one d electron that really has none, as it does the metal SrVO₃, and VO₂, whose ions really pair."], "caution": "Some of these results are doubtful; see the notes after them.", "structure": {"cell": {"a": 15.083, "b": 6.828, "c": 10.261, "beta": 121.76}, "sites": [["Y", "8f", 0.0326, 0.2396, 0.4558], ["Y", "8f", 0.1339, 0.1418, 0.8328], ["V", "8f", 0.1856, 0.4037, 0.3102], ["O", "8f", 0.0202, 0.1036, 0.903], ["O", "8f", 0.0781, 0.485, 0.6473], ["O", "8f", 0.1115, 0.191, 0.3084], ["O", "8f", 0.194, 0.1595, 0.6675], ["O", "8f", 0.2064, 0.4299, 0.9577]], "relaxed_in": "r²SCAN+U (U = 1 eV on V)", "starting_structure": "a calculated one from the Open Quantum Materials Database"}, "values": {"electron_mass_mₑ": 22, "electron_masses_by_direction_mₑ": {"at 4° from the normal to the bc plane": 14, "along b": 21, "at 4° from c": "over 50"}, "electron_density_of_states_mass_mₑ": 12, "effective_density_of_conduction_states_at_300_K_per_cm3": 1e+21, "conduction_bottom_at": "zone-boundary point k = (1, 0, 0)", "distance_to_the_next_conduction_band_of_its_spin_eV": 0.0, "distance_to_the_conduction_bottom_of_the_other_spin_eV": 0.69, "hole_mass_mₑ": 10, "hole_masses_by_direction_mₑ": {"along b": 6.6, "at 13° from the normal to the bc plane": 8.9, "at 13° from c": 43}, "hole_density_of_states_mass_mₑ": 6.2, "effective_density_of_valence_states_at_300_K_per_cm3": 3.8e+20, "valence_top_at": "near k = (0, 0.5, 0)", "distance_to_the_next_valence_band_of_its_spin_eV": 0.0, "distance_to_the_valence_top_of_the_other_spin_eV": 2.53}, "ground_state": {"method": "r²SCAN+U", "program": "dft", "energy_above_hull_meV_per_atom": 68, "magnetic_order": "ferromagnetic", "kind_of_order_is_decided_in_this_method": false}, "notes_on_the_results": {"notes": ["Electrons, whose edge lies at the zone-boundary point k = (1, 0, 0): 14.2 mₑ at 4° from the normal to the bc plane, 21.3 along b and 63 at 4° from c, with a harmonic mean of 22.5. Their density-of-states mass, that of one band with both spins which would hold as many carriers as all their valleys do, is 11.9 mₑ. At the edge's own wavevector, the next band of its spin lies 0.04 eV higher. Among the states within 0.1 eV of the edge, that vertical distance falls to zero. The other spin's edge lies about 0.69 eV higher.", "The gap of these bands, 1.17 eV, is well under HSE06's, 2.78, but HSE06 can overstate the gaps of such compounds, so either may be the nearer.", "The remaining notes are on the crystal's structure and ground state.", "The magnetic order is undecided, since the lowest states are too close to rank with confidence.", "The gap depends on the order: in r²SCAN+U and on the same k-points, another state, with opposed spins and no net moment, has a gap that is 0.10 eV wider."], "on_the_method": {"known_error": "We have no test on magnets or on bands as narrow as its electrons' and holes', whose masses depend strongly on the functional and the U, and whose real carriers often hop as small polarons."}}, "run_times": {"this_property": ["r²SCAN+U single point with band energies, 6 runs (32 atoms, 96 k-points, spin-polarised): from 30 s (bands at 2 k-points) to 2.9 min (bands at 320 k-points) on 16 vCPUs (AMD EPYC), summing to 9.6 min.", "BoltzTraP2, band interpolation and Boltzmann transport (32 atoms, 8 bands, 248 irreducible k-points): 6 s on 4 vCPUs (AMD EPYC).", "Together these used 2.6 vCPU-hours."]}}